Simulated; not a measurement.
{"formula": "ErAl2", "space_group": "Fd-3m", "property": "surface energy and work function", "of": {"face": "(1 1 0)", "terminations": ["ErAl, with Al at 1.38 Å beneath it as cut", "Al, with ErAl at 1.38 Å beneath it as cut"]}, "method": {"name": "r²SCAN on a slab", "program": "our DFT code", "known_error": "In our r²SCAN tests, work functions were 0.2 eV too low on average and up to 0.7 (37 faces of 16 crystals), and five elements' mean surface energies within 21% of measurement; compounds' are untested."}, "notes": ["The surface stress is rough: in our test on one face of a metal, it went from 0.8 to 1.9 N/m with the mesh and the thickness.", "The cut breaks 32.7 Er–Al (3.23 Å), 14.0 Al–Al (2.75 Å) and 4.7 Er–Er (3.37 Å) bonds per nm², for the two new faces together.", "The slab's two sides differ, so its energy and stress are their means, and any pair of numbers is in the order of the terminations.", "The slab is bare and stoichiometric. A learned potential (PET-OMat) chose its cut and starting positions, from which r²SCAN relaxed it, with its middle held. A reconstruction may have been missed, and no other thickness was tried.", "The remaining notes are on the crystal's structure and ground state.", "Er is calculated as trivalent, with its 4f electrons held in the core, so their moment and levels are left out. Its PAW file is pslibrary's, regenerated with an added f projector that was set by agreement with VASP."], "caution": "The crystal's structure or ground state is in some doubt; see the notes after the results.", "structure": {"origin_choice": 2, "cell": {"a": 7.78}, "sites": [["Er", "8a", 0.125, 0.125, 0.125], ["Al", "16d", 0.5, 0.5, 0.5]], "relaxed_in": "r²SCAN", "starting_structure": "a calculated one from the Materials Project", "slab": {"atoms": 30, "thickness_A": 13.8, "surface_cell": {"a": 5.5, "b": 7.78, "gamma": 90.0}}}, "values": {"mean_surface_energy_J_per_m2": 1.55, "work_function_eV": [3.4, 4.39], "mean_tensile_surface_stress_averaged_over_directions_N_per_m": 0.9, "outer_atoms_move_out_from_slab_middle_A": [{"Er": -0.13, "Al": -0.06}, {"Al": -0.13}]}, "ground_state": {"method": "r²SCAN", "program": "our DFT code", "energy_above_hull_meV_per_atom": 0, "magnetic_order_without_4f_moments": "none"}, "notes_on_the_results": {"notes": ["Another cut of this face gives 1.48 J/m².", "The remaining notes are on the crystal's structure and ground state.", "Learned potentials relaxed some other structures of this formula and put them higher, and DFT didn't calculate them, so one may still be lower."]}, "run_times": {"this_property": ["The learned potential PET-OMat, first guess at the structure, which DFT may not use (6 atoms): 10 s on 4 vCPUs (AMD EPYC).", "The learned potential PET-OMat, screening and relaxations of candidate slabs, 3 runs (at most 112 atoms): from 33 s (1 face) to 1.8 min (7 faces) on 16 vCPUs (AMD EPYC), summing to 3.0 min.", "Our DFT code, r²SCAN relaxation in a fixed cell, 6 runs (cell with vacuum): from 16 s (18 atoms, 49 k-points, 4 steps) to 87 s (36 atoms, 28 k-points, 4 steps) on 16 vCPUs (Intel Xeon), summing to 4.9 min.", "Our DFT code, r²SCAN single point, 8 runs: from 13 s (18 atoms, 100 k-points, cell with vacuum) to 2.0 min (36 atoms, 60 k-points, cell with vacuum) on 16 vCPUs (Intel Xeon), summing to 6.7 min.", "Our DFT code, r²SCAN single point, 3 runs (6 atoms): from 48 s (1,700 k-points) to 77 s (1,680 k-points) on 4 vCPUs (Intel Xeon), summing to 3.0 min.", "Together these used 4.1 vCPU-hours.", "These runs were for 6 cuts of its faces together."]}}